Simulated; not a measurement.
{"formula": "MgS", "space_group": "F-43m", "property": "relaxed structure and ground state", "method": {"name": "LAK", "program": "VASP 6.6.1", "in_general": "The crystal is relaxed with density functional theory in VASP, a plane-wave PAW code, using LAK, a meta-GGA functional, with spin. DFT starts from a learned potential's guess (PET-MAD or PET-OMat) where that lies near the starting structure, and from the starting structure too where the guess goes far. A few collinear magnetic orders are tried wherever a moment survives, and the relaxation keeps the starting symmetry unless such an order lowers it. All this is at 0 K, for perfectly ordered crystals, without zero-point energy, spin–orbit coupling, a Hubbard U or long-range dispersion forces. VASP gives the energies, forces and stresses, and our own optimiser moves the atoms and the cell, with the stress corrected for the finite cutoff."}, "structure": {"cell": {"a": 5.66}, "sites": [["Mg", "4a", 0, 0, 0], ["S", "4c", 0.25, 0.25, 0.25]], "relaxed_in": "LAK", "starting_structure": "a calculated one from the Open Quantum Materials Database", "before_relaxation": {"space_group": "F-43m", "cell": {"a": 5.68}, "sites": [["Mg", "4a", 0, 0, 0], ["S", "4c", 0.25, 0.25, 0.25]]}}, "values": {"volume_Å3_per_atom": 22.66, "density_g_per_cm3": 2.06, "formation_energy_eV_per_atom": -1.672, "band_gap_eV": 4.57, "least_direct_gap_eV": 4.57, "magnetic_order": "none"}, "notes_on_the_results": {"notes": ["Relaxed MgS: space group F-43m, 2 atoms in the primitive cell, 22.66 Å³ per atom, 2.06 g/cm³", "Neighbours: Mg has 4 S at 2.45 Å [MgS₄ tetrahedron]. S has 4 Mg at 2.45 Å.", "Formation energy: −1.672 eV per atom, from hcp Mg (space group P6_3/mmc) and orthorhombic S₈ (space group Fddd).", "Magnetism: no moments survive from a start with parallel spins.", "Band gap (LAK): 4.57 eV, direct, at Γ."]}, "run_times": {"this_calculation": ["VASP, LAK single point, 2 runs (2 atoms): 17 s (5×5×5 k-mesh, spin-polarised, light settings) and 18 s (432 k-points) on 4 vCPUs (Intel Xeon).", "The learned potential PET-OMat, finite-difference Hessian to precondition DFT's relaxation (2 atoms): 7 s on 4 vCPUs (Intel Xeon).", "VASP, LAK relaxation (2 atoms, 5×5×5 k-mesh, 3 steps): 48 s on 4 vCPUs (Intel Xeon).", "VASP, LAK single point with band energies (2 atoms, 6×6×6 k-mesh, bands at 82 k-points): 75 s on 4 vCPUs (Intel Xeon).", "Together these used 11 vCPU-minutes."]}}